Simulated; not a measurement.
{"material": "amorphous SiO₂/largely crystalline HfO₂ with an oxide layer of 75% V and 25% Lu", "family": "dipole layers between amorphous silica and largely crystalline hafnia", "design": {"dopant": "Lu", "codopant": "V", "share": 75}, "added_cations_1e14_per_cm2": {"Lu": 1.81, "V": 5.44}, "method": "Learned potentials made this structure. NEP89 quenched the two films, and PET-MAD relaxed them, and then, with every mass set to 25 u, melted the middle of the stack at 5000 K, held it at 3200 K for 4.5 ps, cooled it to 1400 K in 9 ps and then to 100 K, and relaxed it. r²SCAN at 500 eV (PAW, Γ point, dipole correction) then relaxed it for up to 12 steps, towards 0.12 eV/Å. Atoms tagged 0 stayed where the potentials put them, and those tagged 2 moved as one body. The undoped stacks' and crystalline oxides' values were calculated beforehand in the DFT code, with the same PAW files. A threshold shift is the vacuum step of a blank, which is the same stack with a layer of HfO₂, less this stack's.", "check_against_measurements": "This method missed its check: for six elements, differences between mean shifts were 0.32 V off, where 0.25 was allowed and predicting no change gives 0.44. That supports a large change's direction, and not its size. The other quantities are unchecked. No measured shift was compared for Lu. No measured shift was compared for V.", "limits": "There is no silicon channel, gate metal or fixed charge, and the layer was put at the interface by hand. The potentials have no explicit long-range electrostatics. PET-MAD's energies favour large dipoles more than r²SCAN's do, so it probably exaggerates differences between layers. The slab's free faces can set its gap. The melt's height is fixed by an assumed volume for each oxide, which the added thickness mostly repeats.", "note": "This is one small glass. Its step scatters from glass to glass by 0.6 to 1.2 V, depending on the layer, so only the mean of many is a prediction. A state's shares are as the DFT code divides it among the atoms, and another division would give other shares.", "zero_of_the_shifts": "The blank only adds HfO₂ to HfO₂, which should shift nothing, yet its vacuum step lies 0.26 ± 0.05 V from that of the stack with no layer, for an unknown cause. So the zero of these shifts is unsure by about that much, and those from the blank were mostly more negative than the measured ones. This layer's mean shift is negative from the blank and positive from the stack with no layer, so the calculation doesn't show which way it moves a threshold.", "threshold_shift_of_all_cells_V": {"mean": -0.112, "standard_error": 0.066, "cells": 127, "mean_from_the_stack_with_no_layer": 0.15}, "r2SCAN": {"vacuum_step_hafnia_less_silica_eV": -0.939, "slab_gap_eV": 2.263, "highest_filled_state_shares": {"O": 0.96, "Si": 0.0, "Hf": 0.04, "V": 0.0, "Lu": 0.0}, "lowest_empty_state_shares": {"O": 0.27, "Si": 0.0, "Hf": 0.01, "V": 0.71, "Lu": 0.0}, "threshold_shift_V": -0.413, "largest_force_left_eV_per_angstrom": 0.119, "dopants": {"Lu": {"effective_coordination_number": 5.57, "oxygen_bond_angstrom": 2.218, "share_of_its_oxygens_on_Si": 0.08, "share_of_its_oxygens_on_Hf": 0.67}, "V": {"effective_coordination_number": 3.72, "oxygen_bond_angstrom": 1.715, "share_of_its_oxygens_on_Si": 0.04, "share_of_its_oxygens_on_Hf": 0.61}}, "Si_O_Si_bridges": 47, "oxygens_on_one_Si": 2, "O_O_bonds": 0}, "structure_from_the_learned_potentials": {"cell_angstrom": [10.5, 10.5, 30.0], "elements": "O O O O Si O O Si O Si O Si O O O O O Si Si O O Si Si Si O Si O O O Si O O O Si Si O O O Si O Si O O Si O Si O O Si O O O O O Si O O O O O O Si O Si Si O O O Si O O Si O O Hf O O O O O Hf O Hf Hf O O O Hf Hf O Hf Hf O O Hf Hf O O O O O O O O O Hf O O Hf Hf O O O O O O O Hf O O O Hf Hf Hf O Hf Hf O O O Hf O O O Hf O O O Hf O Hf O Hf O V O V O O O O O O Lu V V Lu O O V O O O V O O O O O O", "tags": "11101010110011101010101001111111010100000111000000000001100111001111000111221212221211212222211111112212122121221211212111211122221221122111212211111111111111111111111111", "positions_angstrom": [[2.313, 5.858, 11.747], [9.106, 5.845, 9.054], [9.782, 2.718, 12.123], [5.884, 2.443, 5.729], [0.629, 1.911, 11.695], [0.564, 1.267, 5.644], [7.041, 2.342, 12.044], [8.22, 1.629, 8.529], [8.042, 4.552, 11.165], [3.538, 5.442, 10.735], [4.979, 0.571, 7.495], [3.121, 4.092, 7.912], [6.671, 10.32, 12.511], [0.446, 9.475, 9.983], [0.972, 8.198, 12.18], [8.508, 2.124, 5.49], [9.054, 9.351, 11.981], [9.2, 8.319, 6.107], [1.484, 8.464, 9.213], [8.0, 7.351, 5.5], [5.718, 0.812, 10.192], [5.835, 0.018, 8.748], [7.965, 9.548, 13.193], [1.862, 1.843, 9.007], [3.276, 1.653, 5.861], [4.336, 7.895, 9.261], [8.488, 2.108, 10.008], [3.111, 4.962, 9.261], [10.057, 6.048, 11.626], [0.999, 6.754, 11.418], [0.443, 2.802, 18.117], [1.15, 7.01, 9.826], [7.012, 6.582, 7.778], [8.786, 5.889, 10.627], [3.934, 6.487, 6.399], [3.035, 8.819, 9.602], [9.583, 1.3, 7.726], [5.411, 6.386, 5.705], [4.66, 1.943, 6.679], [0.157, 7.94, 5.457], [6.974, 6.236, 6.176], [0.646, 0.383, 12.222], [3.194, 1.93, 9.985], [8.355, 2.973, 11.363], [1.915, 0.639, 7.915], [9.534, 1.0, 6.123], [1.792, 3.168, 8.044], [2.84, 7.321, 5.54], [8.152, 7.243, 8.738], [7.395, 0.229, 8.341], [2.162, 9.77, 5.654], [4.149, 7.168, 7.841], [7.429, 4.682, 5.858], [3.195, 5.057, 6.624], [1.643, 8.293, 6.037], [4.54, 1.646, 12.361], [4.49, 6.752, 10.441], [9.048, 9.944, 5.855], [7.467, 2.858, 7.771], [7.854, 7.326, 10.361], [4.138, 4.072, 11.412], [6.037, 1.103, 11.771], [4.41, 3.12, 7.768], [1.981, 0.748, 6.27], [3.475, 2.574, 11.463], [0.654, 1.864, 10.063], [5.573, 8.944, 9.075], [2.02, 2.619, 12.205], [7.337, 3.072, 6.163], [9.196, 7.953, 7.709], [1.437, 8.235, 7.634], [0.124, 9.48, 11.613], [2.178, 0.654, 18.566], [0.247, 8.552, 20.853], [2.134, 0.496, 24.115], [0.382, 6.895, 24.539], [7.566, 3.386, 20.944], [2.138, 9.743, 22.53], [2.683, 3.548, 18.729], [5.635, 9.75, 22.527], [9.133, 0.498, 24.113], [5.635, 7.223, 22.728], [9.038, 9.945, 20.375], [5.634, 0.5, 24.111], [8.792, 3.615, 18.808], [5.177, 0.11, 15.119], [5.634, 1.973, 22.721], [7.352, 2.262, 19.274], [7.386, 8.337, 23.011], [7.385, 4.455, 24.484], [5.634, 5.75, 24.116], [0.386, 3.083, 23.013], [3.886, 4.454, 24.488], [0.391, 3.397, 20.887], [3.948, 7.66, 18.855], [5.5, 10.212, 17.042], [7.332, 1.021, 16.732], [5.56, 3.457, 19.28], [3.972, 6.123, 17.442], [6.918, 3.724, 17.114], [0.385, 4.453, 24.484], [9.135, 7.218, 22.718], [3.83, 0.546, 20.494], [7.388, 6.897, 24.538], [7.409, 8.713, 20.9], [7.385, 3.087, 23.01], [2.135, 7.216, 22.725], [0.714, 5.832, 20.206], [3.883, 8.335, 23.015], [9.296, 4.638, 20.42], [7.385, 9.705, 24.486], [0.383, 9.702, 24.482], [9.011, 0.972, 18.771], [2.135, 1.966, 22.723], [5.611, 8.772, 18.759], [6.562, 5.773, 20.287], [3.882, 6.896, 24.543], [5.751, 9.934, 20.445], [9.136, 1.969, 22.723], [2.454, 6.245, 15.148], [3.8, 3.245, 20.978], [2.138, 4.413, 20.382], [3.884, 3.086, 23.012], [3.916, 2.066, 19.086], [0.419, 0.542, 20.317], [2.119, 9.885, 20.384], [2.134, 5.746, 24.116], [5.634, 4.501, 22.529], [3.884, 1.646, 24.539], [3.886, 9.704, 24.488], [2.248, 10.414, 16.535], [7.384, 1.647, 24.536], [9.132, 9.746, 22.528], [3.925, 8.524, 20.787], [4.299, 1.829, 14.989], [9.136, 4.496, 22.527], [0.384, 1.644, 24.542], [4.119, 1.447, 17.003], [0.063, 7.386, 19.063], [2.03, 8.316, 18.966], [9.134, 5.749, 24.11], [9.341, 8.933, 18.569], [0.386, 8.332, 23.01], [2.137, 4.495, 22.532], [0.939, 7.099, 15.65], [1.153, 8.793, 15.862], [5.377, 4.745, 20.535], [0.274, 6.42, 17.153], [10.339, 6.846, 14.54], [6.928, 8.759, 16.335], [7.833, 6.311, 15.805], [2.498, 0.996, 14.948], [0.29, 0.482, 16.915], [8.901, 4.938, 17.141], [7.393, 2.646, 15.914], [6.81, 7.447, 15.209], [8.889, 10.049, 16.585], [8.647, 10.152, 14.497], [4.011, 4.036, 15.513], [0.301, 1.287, 18.516], [3.961, 5.767, 20.118], [8.914, 3.29, 15.61], [5.24, 6.654, 15.064], [3.942, 5.67, 15.807], [5.747, 0.864, 18.817], [7.337, 8.058, 13.666], [7.398, 0.723, 20.659], [8.976, 6.135, 19.066], [6.219, 2.656, 14.69], [3.75, 9.123, 17.133]]}, "structure_after_r2SCAN": {"cell_angstrom": [10.5, 10.5, 30.0], "elements": "O O O O Si O O Si O Si O Si O O O O O Si Si O O Si Si Si O Si O O O Si O O O Si Si O O O Si O Si O O Si O Si O O Si O O O O O Si O O O O O O Si O Si Si O O O Si O O Si O O Hf O O O O O Hf O Hf Hf O O O Hf Hf O Hf Hf O O Hf Hf O O O O O O O O O Hf O O Hf Hf O O O O O O O Hf O O O Hf Hf Hf O Hf Hf O O O Hf O O O Hf O O O Hf O Hf O Hf O V O V O O O O O O Lu V V Lu O O V O O O V O O O O O O", "tags": "11101010110011101010101001111111010100000111000000000001100111001111000111221212221211212222211111112212122121221211212111211122221221122111212211111111111111111111111111", "positions_angstrom": [[2.31, 5.878, 11.733], [9.101, 5.836, 9.034], [9.763, 2.712, 12.124], [5.884, 2.443, 5.729], [0.612, 1.914, 11.693], [0.564, 1.267, 5.644], [7.011, 2.336, 12.021], [8.22, 1.629, 8.529], [8.033, 4.541, 11.147], [3.533, 5.462, 10.723], [4.979, 0.571, 7.495], [3.121, 4.092, 7.912], [6.578, 10.299, 12.382], [0.445, 9.485, 9.955], [0.928, 8.202, 12.157], [8.508, 2.124, 5.49], [9.014, 9.371, 11.882], [9.2, 8.319, 6.107], [1.487, 8.471, 9.206], [8.0, 7.351, 5.5], [5.68, 0.872, 10.138], [5.835, 0.018, 8.748], [7.873, 9.54, 13.049], [1.862, 1.843, 9.007], [3.276, 1.653, 5.861], [4.336, 7.901, 9.257], [8.487, 2.094, 10.011], [3.1, 4.968, 9.256], [10.064, 6.016, 11.589], [0.986, 6.757, 11.398], [0.041, 2.886, 17.739], [1.144, 7.017, 9.81], [7.012, 6.582, 7.778], [8.782, 5.873, 10.608], [3.934, 6.487, 6.399], [3.036, 8.822, 9.602], [9.583, 1.3, 7.726], [5.411, 6.386, 5.705], [4.66, 1.943, 6.679], [0.157, 7.94, 5.457], [6.974, 6.236, 6.176], [0.627, 0.381, 12.2], [3.193, 1.947, 9.956], [8.338, 2.964, 11.361], [1.915, 0.639, 7.915], [9.534, 1.0, 6.123], [1.792, 3.168, 8.044], [2.84, 7.321, 5.54], [8.152, 7.243, 8.738], [7.395, 0.229, 8.341], [2.162, 9.77, 5.654], [4.149, 7.168, 7.841], [7.429, 4.682, 5.858], [3.195, 5.057, 6.624], [1.643, 8.293, 6.037], [4.476, 1.647, 12.292], [4.496, 6.76, 10.434], [9.048, 9.944, 5.855], [7.467, 2.858, 7.771], [7.856, 7.313, 10.358], [4.132, 4.091, 11.398], [5.979, 1.128, 11.72], [4.41, 3.12, 7.768], [1.981, 0.748, 6.27], [3.451, 2.609, 11.415], [0.656, 1.871, 10.063], [5.577, 8.948, 9.082], [2.008, 2.646, 12.181], [7.337, 3.072, 6.163], [9.196, 7.953, 7.709], [1.437, 8.235, 7.634], [0.098, 9.49, 11.574], [1.797, 0.757, 18.276], [-0.129, 8.661, 20.569], [1.748, 0.616, 23.834], [-0.005, 7.014, 24.258], [7.138, 3.519, 20.659], [1.751, 9.862, 22.25], [2.266, 3.628, 18.456], [5.248, 9.87, 22.246], [8.747, 0.617, 23.832], [5.248, 7.343, 22.447], [8.671, 10.036, 20.106], [5.248, 0.619, 23.83], [8.434, 3.656, 18.56], [4.841, 0.19, 14.87], [5.248, 2.093, 22.44], [6.966, 2.352, 19.013], [6.999, 8.456, 22.73], [6.998, 4.574, 24.203], [5.248, 5.869, 23.835], [-0.001, 3.202, 22.732], [3.499, 4.573, 24.206], [0.013, 3.493, 20.597], [3.598, 7.747, 18.591], [5.126, 10.303, 16.787], [6.936, 1.153, 16.507], [5.182, 3.561, 18.956], [3.729, 6.227, 17.171], [6.616, 3.913, 16.793], [-0.002, 4.572, 24.203], [8.748, 7.338, 22.437], [3.431, 0.656, 20.216], [7.001, 7.016, 24.257], [7.036, 8.824, 20.617], [6.999, 3.206, 22.729], [1.748, 7.335, 22.444], [0.348, 5.942, 19.966], [3.497, 8.454, 22.734], [8.919, 4.72, 20.146], [6.998, 9.824, 24.205], [-0.004, 9.822, 24.2], [8.647, 1.036, 18.466], [1.748, 2.085, 22.442], [5.252, 8.862, 18.499], [6.156, 5.894, 19.953], [3.496, 7.015, 24.262], [5.378, 10.035, 20.174], [8.749, 2.088, 22.442], [2.222, 6.333, 14.872], [3.438, 3.356, 20.687], [1.763, 4.522, 20.112], [3.497, 3.205, 22.732], [3.533, 2.175, 18.815], [0.048, 0.656, 20.018], [1.748, 9.983, 20.098], [1.748, 5.865, 23.835], [5.247, 4.621, 22.248], [3.497, 1.765, 24.258], [3.499, 9.823, 24.207], [1.876, 10.458, 16.254], [6.997, 1.766, 24.255], [8.746, 9.866, 22.247], [3.55, 8.635, 20.508], [3.953, 1.908, 14.754], [8.749, 4.615, 22.246], [-0.002, 1.763, 24.261], [3.785, 1.536, 16.749], [-0.278, 7.464, 18.799], [1.67, 8.402, 18.681], [8.748, 5.868, 23.829], [8.961, 8.985, 18.317], [-0.001, 8.451, 22.729], [1.75, 4.614, 22.251], [0.676, 7.12, 15.395], [0.866, 8.814, 15.559], [5.009, 4.836, 20.237], [0.051, 6.464, 16.92], [10.063, 6.807, 14.31], [6.573, 8.834, 16.08], [7.64, 6.417, 15.652], [2.162, 1.057, 14.696], [-0.069, 0.496, 16.662], [8.698, 4.933, 16.863], [7.044, 2.758, 15.657], [6.591, 7.486, 14.999], [8.494, 10.151, 16.443], [8.483, 10.187, 14.357], [3.716, 4.103, 15.288], [-0.057, 1.379, 18.225], [3.569, 5.858, 19.847], [8.596, 3.32, 15.311], [5.053, 6.642, 14.795], [3.699, 5.743, 15.547], [5.373, 0.956, 18.579], [7.222, 8.059, 13.484], [7.049, 0.837, 20.393], [8.654, 6.185, 18.758], [5.874, 2.755, 14.442], [3.395, 9.212, 16.876]]}, "run_times": ["melt and quench of 2 cells with the learned potential PET-MAD, 64 runs (170 atoms): 2,165 to 5,495 s each on 4 vCPUs (AMD EPYC, Intel Xeon).", "r²SCAN relaxation, 128 runs (170 atoms): 115 to 897 s each on 16 vCPUs (AMD EPYC, Intel Xeon).", "HSE06 single point, 4 runs (170 atoms): 672 to 1,406 s each on 16 vCPUs (AMD EPYC, Intel Xeon)."]}